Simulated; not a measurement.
{"formula": "NiPt", "space_group": "P4/mmm", "property": "dilute substitutional solute", "of": {"solute": "Ba"}, "method": {"name": "r²SCAN supercell, relaxed in a fixed cell and corrected for its strain", "program": "dft", "known_error": "In pure non-magnetic metals, plain r²SCAN missed 22 measured heats of solution by 0.13 eV on average and up to 0.5, 32 changes of volume by 0.6 Å³ and up to 3.8, with transition metals' the worst, and 18 bindings with a vacancy by 0.07 eV and up to 0.2, and all three heats at saturation were 0.3 to 0.7 eV too high; no compound was checked; no magnet was checked in this functional."}, "notes": ["One atom of Ba took the place of one of Ni or Pt in a ferromagnetic supercell of 64 atoms that repeats every 10.5 Å, and the atoms were relaxed in the fixed cell. Each of two unlike sites was calculated.", "No site between the atoms was calculated. Each relaxation kept its starting symmetry, so a lower form with less would have been missed. Zero-point motion and the entropy of vibrations are left out.", "The values leave out spin–orbit coupling.", "The remaining notes are on the crystal's structure and ground state.", "r²SCAN can give a metal moments that are too large, or that the real one lacks, and can choose the wrong order."], "caution": "Some of these results are doubtful; see the notes after them.", "structure": {"cell": {"a": 2.71, "c": 3.572}, "sites": [["Ni", "1a", 0, 0, 0], ["Pt", "1d", 0.5, 0.5, 0.5]], "relaxed_in": "r²SCAN", "starting_structure": "a calculated one from the Materials Project"}, "values": {"replaces": "Ni", "heat_of_solution_from_its_element_eV": 3.01, "chemical_potential_of_the_replaced_atom_for_that_heat_from_its_element_eV": -0.16, "heat_of_solution_at_saturation_eV": 5.43, "change_of_volume_Å3_per_solute_atom": 22.6}, "ground_state": {"method": "r²SCAN", "program": "dft", "energy_above_hull_meV_per_atom": 0, "magnetic_order": "ferromagnetic"}, "notes_on_the_results": {"notes": ["Its heat of solution on Ni is 3.01 eV, counted from bcc Ba (space group Im-3m). That is for the growth of the host that favours the solute most, with a chemical potential, counted from the element at 0 K, of −0.16 eV for Ni, in equilibrium with solid Ni₃Pt₅ from Alexandria. It would be 3.31 eV on Pt, in the growth that favours each. So those differences aren't site preferences. In a growth in which the host is poorest in Ni, the Ba prefers the site of Ni to that of Pt by 0.42 eV. In a growth in which the host is poorest in Pt, the Ba prefers the site of Ni to that of Pt by 0.19 eV. At saturation the heat on Ni is 5.43 eV, with chemical potentials, counted from the elements at 0 K, of −2.31 eV for Ba and −0.05 eV for Ni, in equilibrium with solid BaPt₅ from the Materials Project and solid Ni₃Pt from the Materials Project. The higher that is, the less dissolves.", "Relaxing moves the nearest atoms: 8 Pt by 0.17 Å outwards on average; 4 Ni by 0.12 Å outwards on average. By the cell's stress and the host's bulk modulus, each atom of Ba would swell the crystal by 22.6 Å³, or 172% of a mean atom's volume. For the fixed cell's strain, 0.29 eV has been taken off its energy there. For so large a misfit, larger cells changed the heats by up to 0.2 eV in our tests. The Ba has next to no moment. It changes the crystal's net moment by −1.76 μB.", "The remaining notes are on the crystal's structure and ground state.", "Learned potentials relaxed some other structures of this formula and put them higher, and DFT didn't calculate them, so one may still be lower."]}, "run_times": {"this_property": ["Choice of a supercell: 3 s on 16 vCPUs (Intel Xeon).", "r²SCAN single point, 3 runs (2 atoms, 6,144 k-points, spin-polarised): 10 to 19 s each on 4 vCPUs (AMD EPYC), summing to 46 s.", "r²SCAN single point, 3 runs (64 atoms, 192 k-points, spin-polarised): 4.5 to 6.7 min each on 16 vCPUs (AMD EPYC), summing to 17 min.", "r²SCAN relaxation in a fixed cell, 4 runs (64 atoms, 3×3×3 k-mesh, spin-polarised): from 1.9 min (5 steps) to 4.0 min (8 steps) on 16 vCPUs (AMD EPYC), summing to 12 min.", "Together these used 7.7 vCPU-hours.", "Its runs, timed or not, include those on the perfect crystal, but not any shared ones behind its elements' energies and its competing phases."]}}